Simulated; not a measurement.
{"formula": "Ba3Ti2O7", "space_group": "Fmm2", "property": "point defect", "of": {"defect": "O vacancy", "site": ["O", "4a", 0, 0, 0.5147]}, "method": {"name": "r²SCAN supercell at one k-point, searched from several starting structures in PBEsol, corrected for its size, and set against HSE06's band edges", "program": "VASP 6.6.1, with our DFT code for the band edges and the permittivity, and pydefect 0.10.1 for the correction", "known_error": "Seven anion vacancies' levels were 0.6 eV from measured ones on average; formation energies were 0.5 eV off for Schottky and Frenkel pairs, nearly all in halides, and a like calculation of neutral oxygen vacancies was 0.8 eV off."}, "notes": ["In such a compound of Ti, HSE06's gap may be too wide as well as too narrow, and the levels' depths err with it. The edges' error also passes into the formation energies of charged states, and of those with a shallow or localised carrier.", "The remaining notes are on the crystal's structure and ground state.", "The gap in r²SCAN is typically 20 to 30% too narrow, by our tests."], "caution": "Some of these results are doubtful; see the notes after them.", "structure": {"cell": {"a": 5.697, "b": 21.234, "c": 5.714}, "sites": [["Ba", "4a", 0, 0, 0], ["Ba", "8c", 0, 0.1835, 0.0014], ["Ti", "8c", 0, 0.095, 0.4882], ["O", "4a", 0, 0, 0.5147], ["O", "8c", 0, 0.1861, 0.5142], ["O", "16e", 0.245, 0.0945, 0.2659]], "relaxed_in": "r²SCAN", "starting_structure": "a calculated one from the Materials Project"}, "values": {"host_band_gap_eV": 3.87, "stable_charges": [2, 1], "further_charges_may_be_stable": true, "transition_levels": [{"charges": "+2/+1", "above_valence_band_eV": null, "below_conduction_band_eV": null}], "formation_energy_with_fermi_level_at_valence_band_top_eV": {"+2": -6.66, "+1": null}, "formation_energy_with_fermi_level_in_mid_gap_eV": -2.79, "growth_for_these_energies": {"favours_the_defect": "most", "chemical_potentials_from_elements_at_0_K_eV": {"O": -5.41}, "in_equilibrium_with": ["solid Ba₂TiO₄ from the Materials Project", "solid Ti₂O from the Materials Project"]}, "opposite_growth": {"chemical_potentials_from_elements_at_0_K_eV": {"O": -1.1}, "in_equilibrium_with": ["O₂ gas at 1000 K and 1 bar"], "adds_to_formation_energy_eV": 4.31}}, "ground_state": {"method": "r²SCAN", "program": "our DFT code", "energy_above_hull_meV_per_atom": 5, "magnetic_order": "none"}, "notes_on_the_results": {"notes": ["Charges from +2 to 0 were calculated, in a supercell of 108 atoms whose images lie 12.1 Å apart. There, at one mean-value k-point, away from Γ, VASP relaxed eight defect structures with PBEsol, and then, with r²SCAN, the best at each charge that the defect held. A relaxation stops, often at its first step in the second functional, once it is predicted to gain under 4 meV more in the first or 8 meV in the second, and that gain is counted. One that runs out of steps may have up to 50 meV left. The size correction (after Kumagai and Oba) uses a static permittivity of 27 to 50 by axis. Of three sites it is on the one that is lowest at a charge of +2, by 0.41 and 0.58 eV in PBEsol. Its other charges were started only there, and on another site its levels may differ.", "Aligned by the mean electrostatic potential, HSE06's valence-band top lies 0.72 eV below r²SCAN's, and its conduction-band bottom 0.43 eV above r²SCAN's, whose gap is 2.72 eV with the supercell's settings. Unless it is said below, a deep level stays put while those edges move, so its depth changes by that edge's shift.", "The level (+2/+1) isn't settled: at a charge of +1, the search for a trapped electron found only one that has at most a quarter of its orbital on any one atom, and whose depth this method can't give. It isn't known whether the defect can turn negative.", "At a charge of +2, its 2 nearest Ti (at first 2.02 Å away) move about 0.25 Å outwards.", "These energies put the crystal 5 meV per atom above its competing phases of other formulas, which is within the functional's error, so it is taken as level with them, which narrows the chemical potentials' range or fixes them.", "These further numbers aren't settled. At a charge of +1 the search for a trapped electron found one that is bound by 0.15 eV, but only 23% of it lies on its leading atom. The distortion that traps the electron costs 0.76 eV, so that its light would peak at 2.95 eV.", "Whether a charge more negative than +1 is stable isn't known, since that turns on an energy that this method can't give.", "These numbers aren't settled, and are only for information. With the Fermi level at the valence-band top, the formation energy came out at −2.85 eV or less at a charge of +1 and 1.00 eV or less at 0. A bound isn't a run's energy, but that of the next charge with a weakly bound carrier added.", "O₂ is taken as no richer than at 1000 K and 1 bar, and all else is at 0 K. With the Fermi level less than 3.33 eV above the valence-band top its energy is below zero, so it would form until it had pushed the Fermi level back."]}, "run_times": {"this_property": ["Our DFT code, r²SCAN single point (12 atoms, 64 k-points): 15 s on 4 vCPUs (Intel Xeon Platinum 8375C).", "Our DFT code, HSE06 single point with band energies (12 atoms, 64 k-points, bands at 2 k-points): 19 min on 16 vCPUs (AMD EPYC).", "Our DFT code, r²SCAN single point with band energies (12 atoms, 135 k-points, bands at 4 k-points): 16 s on 4 vCPUs (AMD EPYC).", "Our DFT code, r²SCAN DFPT Γ-point phonons, permittivity and Born charges with their ground state (12 atoms, 96 k-points, further k-points of its own for the field's response): 36 s on 16 vCPUs (AMD EPYC).", "pydefect, finite-size charge corrections, 9 runs: 2 to 4 s each on 4 vCPUs (AMD EPYC), summing to 24 s.", "Its runs, timed or not, include those on the perfect crystal, and any on an element, but not those behind its hull of competing phases."]}}